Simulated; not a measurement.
{"formula": "Sr2MnTeO6", "space_group": "I4/m", "property": "surface energy and band edges", "of": {"face": "(1 2 1)", "termination": "0.5 O (out of SrO), with half a plane of Te at 0.57 Å, SrO0.5 (out of SrO) at 1.17 Å and O at 1.38 Å beneath it as cut"}, "method": {"name": "r²SCAN+U (U = 1.7 eV on Mn) on a slab, with HSE06 for the band edges that are marked so", "program": "dft"}, "notes": ["The cut isn't flat, but goes round some atoms.", "The cut breaks 26.0 Sr–O (2.61 to 3.12 Å), 5.6 Mn–O (2.13 to 2.14 Å) and 3.7 Te–O (1.93 Å) bonds per nm², for the two new faces together.", "With a U, the d or f electrons at a face may have several states, and no other was sought.", "The slab is bare and stoichiometric. A learned potential (PET-OMat) chose its cut and starting positions, from which r²SCAN+U relaxed it, with its middle held.", "The values leave out spin–orbit coupling.", "The remaining notes are on the crystal's structure and ground state.", "In our tests on oxides of divalent Mn or Ni, the gap in r²SCAN with a U was mostly too narrow, by up to 1.8 eV.", "r²SCAN+U can choose the wrong magnetic order, or give one to a crystal that really has none."], "caution": "Some of these results are doubtful; see the notes after them.", "values": {"surface_energy_J_per_m2": null, "ionisation_energy_eV": null, "electron_affinity_eV": null}, "structure": {"cell": {"a": 5.651, "c": 8.146}, "sites": [["Sr", "4d", 0, 0.5, 0.25], ["Mn", "2a", 0, 0, 0], ["Te", "2b", 0, 0, 0.5], ["O", "4e", 0, 0, 0.2627], ["O", "8h", 0.2168, 0.3093, 0]], "relaxed_in": "r²SCAN+U (U = 1.7 eV on Mn)", "starting_structure": "a calculated one from the Open Quantum Materials Database", "slab": {"atoms": 160, "thickness_A": 19.3, "surface_cell": {"a": 9.91, "b": 11.41, "gamma": 107.7}}}, "ground_state": {"method": "r²SCAN+U", "program": "dft", "energy_above_hull_meV_per_atom": 0, "magnetic_order": "antiferromagnetic"}, "notes_on_the_results": {"notes": ["The slab, or the cell that it's set against, may not have kept the crystal's state of spins and orbitals. So its figures are unreliable, and none is given as a value."], "on_the_method": {"known_error": "None applies, since it gives no value."}}, "run_times": {"this_property": ["The learned potential PET-OMat, first guess at the structure, which DFT may not use (20 atoms): 10 s on 4 vCPUs (AMD EPYC).", "The learned potential PET-OMat, screening and relaxations of candidate slabs, 4 runs: from 3.2 min (at most 96 atoms, 1 face) to 14 min (at most 200 atoms, 7 faces) on 16 vCPUs (AMD EPYC), summing to 26 min.", "r²SCAN+U relaxation in a fixed cell, 8 runs (spin-polarised, cell with vacuum): from 70 s (60 atoms, 6 k-points, 6 steps) to 9.0 min (160 atoms, 6 k-points, 7 steps) on 16 vCPUs, summing to 29 min.", "r²SCAN+U single point, 17 runs (spin-polarised): from 19 s (40 atoms, 80 k-points) to 7.5 min (160 atoms, 9 k-points, cell with vacuum) on 16 vCPUs, summing to 40 min.", "r²SCAN+U single point, 3 runs (20 atoms, spin-polarised): from 17 s (48 k-points) to 33 s (60 k-points) on 4 vCPUs (AMD EPYC), summing to 79 s.", "r²SCAN+U single point with band energies, 4 runs (spin-polarised, cell with vacuum): from 7.2 min (100 atoms, 12 k-points, bands at 22 k-points) to 14 min (160 atoms, 9 k-points, bands at 14 k-points) on 16 vCPUs (AMD EPYC), summing to 42 min.", "r²SCAN+U single point with band energies (20 atoms, 32 k-points, bands at 1 k-point, spin-polarised): 18 s on 4 vCPUs (AMD EPYC).", "HSE06 single point (20 atoms, 32 k-points, spin-polarised): 24 s on 16 vCPUs (AMD EPYC).", "HSE06 single point, 4 runs (spin-polarised, cell with vacuum): from 4.0 min (60 atoms, 6 k-points) to 15 min (80 atoms, 9 k-points) on 16 vCPUs, summing to 41 min.", "Together these used 48 vCPU-hours.", "These runs were for 5 cuts of its faces together."]}}